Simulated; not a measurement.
{"formula": "SrV4O9", "space_group": "P4/n", "property": "refractive index and optical absorption", "method": {"name": "r²SCAN+U by independent particles, moved to HSE06's gap, without excitons, local fields, phonons or spin–orbit coupling", "program": "dft", "known_error": "We have no test on magnets, and in our tests on 54 other crystals with direct gaps over 1.2 eV, it missed the refractive index measured below the gap by 3% on average."}, "notes": ["In a magnet one shift for all transitions is crude, and those within an ion's own shell, which colour many such crystals, are missing.", "The onsets share the error of HSE06's gap. In our tests on seven magnetic oxides of Ti or V, HSE06's gap was 0.9 to 2.2 eV wider than the measured one.", "The remaining notes are on the crystal's structure and ground state.", "r²SCAN+U can choose the wrong magnetic order, or give one to a crystal that really has none.", "A U can give moments to a compound with one d electron that really has none, as it does the metal SrVO₃, and VO₂, whose ions really pair."], "structure": {"origin_choice": 2, "cell": {"a": 8.353, "c": 5.32}, "sites": [["Sr", "2c", 0.25, 0.25, 0.3542], ["V", "8g", 0.0374, 0.6588, 0.1208], ["O", "2a", 0.25, 0.75, 0], ["O", "8g", 0.0069, 0.6736, 0.4181], ["O", "8g", 0.042, 0.1426, 0.031]], "relaxed_in": "r²SCAN+U (U = 1 eV on V)", "starting_structure": "a measured one from the Crystallography Open Database"}, "values": {"refractive_index_at_long_wavelengths": 1.94, "electronic_permittivity": 3.76, "refractive_index_at_589_nm": 1.98, "refractive_index_at_589_nm_by_polarisation": {"across c": 1.89, "along c": 2.15}, "birefringence_at_long_wavelengths": 0.25, "birefringence_at_589_nm": 0.261, "abbe_number": 33, "onset_of_direct_absorption_at_1_per_μm_eV": 4.27, "onset_above_band_gap_eV": 0.27, "onset_of_direct_absorption_at_10_per_μm_eV": 5.71, "direct_absorption_at_589_nm_per_μm": 0, "efficiency_of_an_ideal_solar_cell_0.5_μm_thick_by_direct_absorption_percent": 0.0}, "ground_state": {"method": "r²SCAN+U", "program": "dft", "energy_above_hull_meV_per_atom": 17, "magnetic_order": "antiferromagnetic"}, "notes_on_the_results": {"notes": ["Every transition is moved up by 1.66 eV, which makes the least direct gap 4.00 eV, as in HSE06. That is also its band gap, to within 0.02 eV.", "The transition across r²SCAN+U's least direct gap, at Z, is forbidden or nearly so: its Kane energy 2|p|²/m is under 0.01 eV. The first transition at that point whose mean Kane energy is 1 eV or more lies 3.01 eV higher.", "Some polarisation reaches 1 per μm at 4.10 eV, and at 4.29 eV all of them do, a spread of 0.19 eV. By axis, it is first reached at 4.10 eV across c and 4.29 eV along c.", "Up to 11 eV, the mean ε₂, smoothed, has peaks of 0.67 at 4.5 eV, 0.72 at 5.7 eV and 6.8 at 8.4 eV."]}, "run_times": {"this_property": ["HSE06 single point with band energies (28 atoms, 36 k-points, bands at 2 k-points, spin-polarised): 7.7 min on 16 vCPUs (AMD EPYC).", "r²SCAN+U single point with independent-particle optics, 2 runs (28 atoms, 128 k-points, spin-polarised): 48 s (1 k-point for the optics, 90 empty bands) and 32 min (131 empty bands) on 16 vCPUs (AMD EPYC).", "Together these used 11 vCPU-hours."]}}